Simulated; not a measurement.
{"formula": "Hf2MnCu", "space_group": "Fm-3m", "property": "orbital make-up of the electronic states", "method": {"name": "r²SCAN, with Löwdin's projections of the states", "program": "our DFT code", "known_error": "In our tests on 61 crystals, our DFT code and VASP agreed within 0.05 eV on a centre and 1 point on a share nine times in ten, but another choice of orbitals often changes a share by 10 to 60% of itself, and typically moves a centre by 0.1 eV, or by 0.3 for an early metal's d and 0.7 for a metal's p."}, "notes": ["Our DFT code projects the states on free atoms' orbitals, made orthogonal by Löwdin's method, and our own script averages over energy, so counts and shares are approximate.", "A shell's centre is the mean energy of the middle 80% of its filled states, over all its element's atoms, and its marks are the means around their 10% and 90% points. Its count includes its share of the bonds, so a formally empty shell has one too.", "Energies are from the Fermi level, and states are counted down to −12 eV, or −17 for Hf 5d. A shell may have gaps between its marks, so its centre is a mean and needn't be a level. Weight in a distant band can pull a mark far out, and the centre too.", "Densities of states are of both spins, and are converged to about 5%, except beside narrow peaks and in dips. Those at the Fermi level are averaged over about 0.1 eV, so beside a steep edge they take in its tail.", "The rest of the states lies in shells that aren't named, such as most elements' outer s, or in no orbital, as between the atoms. Most metals' empty p shells aren't projected on, so their neighbours' counts and shares take in part of that weight.", "These states are calculated without spin–orbit coupling, which would split Hf 5d."], "structure": {"cell": {"a": 6.356}, "sites": [["Hf", "8c", 0.25, 0.25, 0.25], ["Mn", "4a", 0, 0, 0], ["Cu", "4b", 0.5, 0.5, 0.5]], "relaxed_in": "r²SCAN", "starting_structure": "a calculated one from the Alexandria database"}, "values": {"filled_shells": {"Hf 5d": {"electrons_per_atom": 3.2, "centre_eV": -2.16, "lower_mark_eV": -4.4, "upper_mark_eV": -0.5}, "Mn 3d": {"electrons_per_atom": 6.0, "centre_eV": -1.13, "lower_mark_eV": -2.5, "upper_mark_eV": -0.5}, "Cu 3d": {"electrons_per_atom": 9.6, "centre_eV": -3.64, "lower_mark_eV": -4.1, "upper_mark_eV": -2.4}}, "states_at_the_fermi_level_per_eV_per_atom": 0.64, "mean_states_per_eV_per_atom_in_ranges_from_the_fermi_level": {"−1.5 to 0 eV": 1.39, "−0.3 to 0 eV": 0.86, "0 to 0.3 eV": 0.55, "0 to 1.5 eV": 0.53}, "shares_at_the_fermi_level_percent": {"Hf 5d": 47, "Mn 3d": 26, "Cu 3d": 7, "the rest": 20}, "states_at_the_fermi_level_per_eV_per_atom_of_its_element": {"Hf 5d": 0.59, "Mn 3d": 0.66, "Cu 3d": 0.19}}, "ground_state": {"method": "r²SCAN", "program": "our DFT code", "energy_above_hull_meV_per_atom": 128, "magnetic_order": "none"}, "notes_on_the_results": {"notes": ["Within 1.5 eV of the Fermi level the density of states, per eV and atom and averaged over about 0.1 eV, is highest (3.22) at −1.10 eV. It stays above half of that from −1.23 to −0.78 eV. Within 1.5 eV of the Fermi level it is lowest (0.39) at +1.25 eV."]}, "run_times": {"this_property": ["Our DFT code, r²SCAN single point with density of states (4 atoms, 10×10×10 k-mesh, 18×18×18 k-mesh for the density of states): 35 s on 4 vCPUs (Intel Xeon)."]}}